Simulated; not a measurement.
{"material": "amorphous Zr₅₉B₂₃Al₁₈", "family": "amorphous metals", "design": {"base": "Zr", "second": "Al", "second_percent": 18, "third": "B", "third_percent": 23, "fourth": null, "fourth_percent": 0}, "nominal_atomic_percent": {"Al": 18.0, "B": 23.0, "Zr": 59.0}, "method": "The learned potential PET-MAD-S 1.6 cooled 6 melts of about 100 atoms (starting temperature 3700 to 4000 K) at 100 to 110 K/ps, with its pressure corrected to DFT's, to 45% of their starting temperature, and then to 300 K in a few ps. r²SCAN then relaxed each glass's atoms and volume at 0 K. So fast a quench leaves more disorder than a real glass has, and the composition may really crystallise or unmix. VASP then calculated the cells in r²SCAN at one k-point, without spin. A cell counts as relaxed if no force is over 0.15 eV/Å. A learned potential proposes how the ions follow a strain, and directions in which it slides are pinned. That can leave one cell's modulus a fifth too high. The moduli are Voigt's averages, an upper bound. Neighbours are counted within the mean of their solid-angle shells (but within 0.4 Å of the sum of their covalent radii for a pair of B or P with B, Si, P or Ge), and their means are over the atoms. The mean bond length averages each kind of bond's median. In the list of neighbours alone, the pairs of Zr with any metal are instead counted up to the first minimum in each pair's radial distribution function, pooled over our metallic glasses: 3.84 Å for Al–Zr and 4.18 Å for Zr–Zr. Those minima are broad, and cutoffs that were 0.1 Å shorter would lower the count around Zr by 2%. The longest of those pairs needn't touch. The solid-angle shells leave out a large atom's furthest neighbours, so the mean coordination number is under this list's average of 12.8, and the mean bond length is shorter than it would be over this list's pairs. Counts up to those minima weren't in the check against measurements. The formation energy is from the elements' crystals and molecules, whose runs had their own cutoff and k-meshes, with no correction.", "check_against_measurements": {"summary": "Against measurements on amorphous metals, this method's mean error, and its root-mean-square error in a change, were: density 3% high and 9% (31 cases); Young's modulus 9% low and 17% (58 cases, and 2 with no value). Over amorphous materials of all sorts, they were 1% high and 2% for 50 bond lengths, and 1% high and 13% for 53 coordination numbers. No formation energy or thermal conductivity was compared. Magnetisations were compared almost only for alloys rich in Fe, Co and Ni. The spins start parallel, so a dilute alloy can keep a moment here and really be no ferromagnet, as Co₄₅Y₅₅ did, with 0.12 T.", "properties": {"density": {"bar": "missed, with an error in a change of 9%, against a bar of 5.5% and 80% for predicting no change", "least_change_taken_as_resolved": "10%"}, "Young's modulus": {"bar": "missed, with an error in a change of 17% (20% among films), against a bar of 11% and 81% for predicting no change", "least_change_taken_as_resolved": "22%"}}}, "density_g_per_cm3": {"mean": 5.622, "standard_error": 0.012, "cells": 6}, "youngs_modulus_gpa": null, "mean_coordination": {"mean": 11.597, "standard_error": 0.063, "cells": 6}, "mean_bond_length_angstrom": {"mean": 2.929, "standard_error": 0.007, "cells": 6}, "formation_energy_ev_per_atom": {"mean": -0.284, "standard_error": 0.006, "cells": 6}, "reuss_lower_bound_on_youngs_modulus_gpa": null, "neighbours": {"Al": {"Al": {"number": 1.63, "median_distance_angstrom": 2.819}, "B": {"number": 1.028, "median_distance_angstrom": 2.409}, "Zr": {"number": 8.778, "median_distance_angstrom": 2.992}}, "B": {"Al": {"number": 0.804, "median_distance_angstrom": 2.409}, "B": {"number": 0.797, "median_distance_angstrom": 1.731}, "Zr": {"number": 6.572, "median_distance_angstrom": 2.536}}, "Zr": {"Al": {"number": 2.678, "median_distance_angstrom": 2.992}, "B": {"number": 2.562, "median_distance_angstrom": 2.536}, "Zr": {"number": 9.814, "median_distance_angstrom": 3.318}}}, "notes_on_the_results": {"why_null": "Values of youngs_modulus_gpa and reuss_lower_bound_on_youngs_modulus_gpa that aren't known to be sound are left out.", "remarks": ["Cell 1 gave no elastic constants. The learned potential, which proposes the ions' moves, kept sliding into other minima."]}, "run_times": ["melt and quench on the learned potential PET-MAD-S 1.6 (with VASP's single points, to correct its pressure), 6 runs (98 to 102 atoms): 6,548 to 7,719 s each on 4 vCPUs (AMD EPYC).", "r²SCAN relaxation in VASP, 6 runs (98 to 102 atoms): 1,360 to 2,999 s each on 16 vCPUs (AMD EPYC, Intel Xeon).", "r²SCAN elastic constants in VASP, with no result: 542 s on 16 vCPUs (Intel Xeon).", "r²SCAN elastic constants in VASP, 5 runs (98 to 102 atoms): 1,766 to 3,200 s each on 16 vCPUs (AMD EPYC, Intel Xeon)."]}